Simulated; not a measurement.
{"formula": "CaMgIn4S8", "space_group": "R3m", "property": "Bader charges", "method": {"name": "r²SCAN, with Bader's analysis of the density", "program": "our DFT code", "known_error": "In our tests on over 100 crystals, our DFT code's and VASP's mean charges of an element differed by 0.01 e in the median, and by about 0.3 e at most, in perchlorates, where our DFT code's match a calculation with all the electrons."}, "notes": ["Sites are numbered by element in the order of the structure's list, and are given only where an element's atoms differ by 0.05 e or more.", "A Bader charge is not an oxidation state: in a salt it's usually smaller, and in an alloy it also counts how the atoms share the space.", "Our own script averages the atoms' charges, and gives any maximum of the density on a bond between two like atoms of a non-metal or metalloid to those atoms."], "structure": {"cell": {"a": 7.781, "c": 18.93}, "sites": [["Ca", "3a", 0, 0, 0], ["Mg", "3a", 0, 0, 0.3747], ["In", "3a", 0, 0, 0.7592], ["In", "9b", 0.1617, 0.8383, 0.2141], ["S", "3a", 0, 0, 0.1391], ["S", "3a", 0, 0, 0.623], ["S", "9b", 0.1537, 0.8463, 0.4651], ["S", "9b", 0.1844, 0.8156, 0.9586]], "relaxed_in": "r²SCAN", "starting_structure": "a calculated one from the Alexandria database"}, "values": {"mean_charges_e": {"Ca": 1.51, "Mg": 1.7, "In": 1.44, "S": -1.12}, "charges_of_unlike_sites_e": {"In1": 1.36, "In2": 1.47, "S1": -1.1, "S2": -0.99, "S3": -1.07, "S4": -1.22}, "mean_basin_volumes_Å3": {"Ca": 14.8, "Mg": 5.8, "In": 16.7, "S": 30.4}}, "ground_state": {"method": "r²SCAN", "program": "our DFT code", "energy_above_hull_meV_per_atom": 55, "magnetic_order": "none"}, "notes_on_the_results": {"notes": ["The remaining notes are on the crystal's structure and ground state.", "At its size, the gap in r²SCAN is typically 20 to 40% too narrow, by our tests, and can be under half the real one."]}, "run_times": {"this_property": ["Our DFT code, r²SCAN single point with Bader charges (14 atoms, 5×5×5 k-mesh): 25 s on 4 vCPUs (AMD EPYC)."]}}